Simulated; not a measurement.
{"film": "amorphous TiSi₂O₆", "guest": "Li", "charge": "+1", "method": "Plane-wave PAW DFT in our DFT code, at Γ, in fixed periodic cells with one added atom of the guest. Many starts were proposed by a learned potential, and r²SCAN found every structure here, with a cutoff of 330 eV, coarse grids and a held total spin. Energies are single points at those structures, with a free spin and the program's search for lower electronic states, in r²SCAN, r²SCAN+rVV10 and PBEsol at 570 eV, and in HSE06 and DD-PBE0 at 510 eV. (The cutoffs are smooth, and the program's warnings quote their upper ends, 10% higher.) Another method may prefer another site, spin or path than r²SCAN's. DD-PBE0 is PBE0 with 1/ε∞ of exact exchange, here 0.37. A full shell with a wide gap was tested for a magnetic state only in r²SCAN. There is no spin–orbit coupling, and no thermal or zero-point term. A cell's highest filled and lowest empty Kohn–Sham levels are given where they lie at the guest, shifted for its images, which can put them outside the gap.", "cells": "The film is modelled by 5 periodic cells, with no surface, which were chosen from 8 for a low energy and a wide gap. They were quenched from the melt, with springs to keep hot anions from pairing: 3 by the learned potential NEP89, under 1 GPa, at a median of about 10 K/ps and 2 by the learned potential PET-MAD-S 1.6 at a median of about 300 K/ps. The learned potential PET-MAD-S 1.6 then annealed each briefly and kept whichever of 210 or more local disturbances lowered it, and r²SCAN+rVV10 relaxed it to zero stress. This record uses 2 of them.", "check_against_measurements": "This film and charge haven't been checked. In the method's main check, which it missed, singly charged ions' barriers in SiO₂ and As₂Se₃ were about a quarter too low. Six looser comparisons were from 56% too low to 31% too high, and four disputed or doubtful measurements were missed by factors of 2 to 9.", "known_errors": "Cells' barriers scatter by a median 21% of their mean. A missed chain leaves a barrier too high, and a missed site too low. Searched twice as hard from another seed, 11 barriers under 2.8 eV moved by a mean of 7% (37% at worst). Higher ones are usually too high: 11 moved by a mean of 12% (39% at worst), mostly downwards. The RPA, at r²SCAN's structures, differed from 113 full shells' barriers by a mean of 4%, and VASP's r²SCAN from 14 barriers by 1%. In cells four times as large, 9 barriers at charge +1 moved by a mean of 1.4%, and 3 other saddles weren't found again. Real films have rarer and deeper traps, and other defects, than a few small cells do.", "film_alone": {"atoms_in_a_cell": {"O": 72, "Si": 24, "Ti": 12}, "density_g_per_cm3": 2.47, "r²SCAN_permittivity_at_Γ_as_a_median_of_three_cells": {"static": 5.7, "optical": 2.7}, "gap_at_Γ_eV": {"r²SCAN": 3.78, "r²SCAN+rVV10": 3.78, "PBEsol": 3.38, "HSE06": 5.08, "DD-PBE0": 7.1}}, "definitions": "A cell's barrier is the highest top on the lowest chain of hops found that takes the guest from its lowest site to a site at least 10 Å away, and counts from the lowest site. The search, in r²SCAN, pulled the guest from the low sites in many directions, ran elastic bands between some of them, converged the saddles that mattered, and relaxed to both sides of each. The other methods were run only at the first site and r²SCAN's one or two highest tops, so they can miss their own highest. It's that atom's own barrier, with no field and no other defect. The charge is the whole cell's, and the barrier has no correction for its images. The film's strain energy is that of its atoms as they stand, with the guest taken away, over the untouched film. Its lasting change compares the last site with the first, each emptied and relaxed. Two of the film's atoms count as bonded up to 0.33 Å over their covalent radii's sum, unless both are Si, Ge, B or P and they share two or more N, O or C neighbours. A bond is listed as broken or made only if their distance also changes by over 0.5 Å, and a metal's contacts with metals, Si or Ge aren't listed.", "this_charge's_mean_energy_over_the_stablest_at_mid-gap_eV": {"r²SCAN": 0.0, "HSE06": 0.0}, "mean_barrier_eV": {"r²SCAN": 0.79, "r²SCAN+rVV10": 0.78, "PBEsol": 0.71, "HSE06": 0.82, "DD-PBE0": 0.84}, "methods_spread_percent_of_r²SCAN's": 16, "methods_agree_on_the_cells'_order": true, "rates": {"about": "log₁₀ of the rate a second of such a move, from each method's mean barrier, with an assumed prefactor of 10¹³ a second, no field, and the film and the charge unchanged. An error of 0.2 eV is 1.5 powers of ten at 400 °C.", "100 °C": {"r²SCAN": 2.3, "r²SCAN+rVV10": 2.5, "PBEsol": 3.4, "HSE06": 1.9, "DD-PBE0": 1.7, "r²SCAN's_slowest_and_fastest_cells": [0.9, 3.7]}, "400 °C": {"r²SCAN": 7.1, "r²SCAN+rVV10": 7.2, "PBEsol": 7.7, "HSE06": 6.9, "DD-PBE0": 6.7, "r²SCAN's_slowest_and_fastest_cells": [6.3, 7.9]}}, "by_cell": {"cell 1": {"search": "229 pulls and 9 bands met 79 sites and 30 converged saddles, in 7,594 force calls, of which the last 3,969 gained little or nothing.", "barrier_eV": {"r²SCAN": 0.89, "r²SCAN+rVV10": 0.87, "PBEsol": 0.78, "HSE06": 0.94, "DD-PBE0": 0.93, "RPA on r²SCAN's orbitals, at Γ only, with a screening cutoff of 400 eV": 0.8}, "r²SCAN": {"lowest_site": {"film's_bonds_changed": "none", "neighbours_Å": "O 1.87, O 1.89, O 2.04", "guest's_Bader_charge_e": 0.91, "cell's_moment_μB": 0, "film's_strain_energy_eV": 0.61, "atoms_within_3.6_Å_of_the_guest_xyz": "O -0.54 1.35 -1.18; O -1.32 -1.33 0.24; O -0.60 1.30 1.44; O 1.85 0.67 -1.83; O 1.97 0.88 1.61; Si 0.59 1.00 2.48; Ti -1.67 2.24 0.19; Si 0.76 1.85 -1.97; Si -1.14 -2.71 -0.61; O 0.35 -0.44 3.18; O -1.14 -2.38 -2.19; O -3.10 1.52 -0.69; O 0.19 -3.52 -0.15"}, "highest_top": {"distance_from_the_lowest_site_Å": 9.7, "film's_bonds_changed_since_then": {"made": {"Ti–O": 1}}, "neighbours_Å": "O 1.83, O 1.91, O 1.94, O 2.52", "guest's_Bader_charge_e": 0.9, "cell's_moment_μB": 0, "film's_strain_energy_eV": 0.73, "atoms_within_3.6_Å_of_the_guest_xyz": "O 1.26 1.32 -0.16; O 0.24 -1.49 -1.17; O -0.50 -1.32 1.33; O 2.00 -0.60 1.40; Ti -1.18 -2.24 -0.13; Ti 0.29 2.11 -1.59; Si 2.45 0.85 0.83; Si 0.92 -1.56 2.11; O -1.21 1.25 -2.19; O -1.02 2.76 -0.08; O -2.67 -1.35 -0.41; O 1.30 1.28 -2.90; Si 0.64 -2.82 -2.04"}, "hops": [{"top_eV": 0.67, "neighbours_at_the_top_Å": "O 1.88, O 2.06, O 2.11, O 2.19, Si 2.39, O 2.51", "next_site_eV": 0.35, "neighbours_there_Å": "O 2.00, O 2.13, O 2.18, O 2.25", "guest_moves_Å": 4.2, "film's_largest_move_Å": 0.5, "lesser_sites_passed": 1}, {"top_eV": 0.7, "neighbours_at_the_top_Å": "O 1.87, O 1.90, O 1.99", "next_site_eV": 0.19, "neighbours_there_Å": "O 1.87, O 1.91, O 1.97", "guest_moves_Å": 4.1, "film's_largest_move_Å": 0.8, "lesser_sites_passed": 1}, {"top_eV": 0.89, "neighbours_at_the_top_Å": "O 1.83, O 1.91, O 1.94, O 2.52", "next_site_eV": 0.01, "neighbours_there_Å": "O 1.88, O 1.89, O 2.03", "guest_moves_Å": 4.8, "film's_largest_move_Å": 0.2, "lesser_sites_passed": 1}], "film's_bonds_changed_at_the_end": {"made": {"Ti–O": 1}}, "lasting_change_in_the_film_eV": -0.04}}, "cell 2": {"search": "63 pulls and 12 bands met 40 sites and 9 converged saddles, in 2,608 force calls, until nothing was left to try.", "barrier_eV": {"r²SCAN": 0.69, "r²SCAN+rVV10": 0.69, "PBEsol": 0.65, "HSE06": 0.7, "DD-PBE0": 0.75}, "r²SCAN": {"lowest_site": {"film's_bonds_changed": "none", "neighbours_Å": "O 1.87, O 2.11, O 2.12, O 2.19", "guest's_Bader_charge_e": 0.92, "cell's_moment_μB": 0, "film's_strain_energy_eV": 0.51, "atoms_within_3.6_Å_of_the_guest_xyz": "O -0.92 0.21 1.61; O -0.71 1.64 -1.12; O 1.29 -0.95 -1.38; O 1.66 1.43 -0.11; Si 0.85 2.06 -1.38; O 2.38 -0.10 1.87; Si 2.59 1.37 1.24; Si -1.81 -0.81 2.53; Si 2.47 -1.93 -0.73; O 2.01 -2.42 0.74; O 1.33 1.30 -2.72; Si 1.58 -0.28 -2.90; O -0.47 2.90 1.52; Ti -1.83 1.85 2.09; O -2.39 -2.07 1.71"}, "highest_top": {"distance_from_the_lowest_site_Å": 2.7, "film's_bonds_changed_since_then": "none", "neighbours_Å": "O 2.05, O 2.12, O 2.41", "guest's_Bader_charge_e": 0.93, "cell's_moment_μB": 0, "film's_strain_energy_eV": 0.6, "atoms_within_3.6_Å_of_the_guest_xyz": "O -0.27 1.96 0.54; O 1.54 0.21 1.44; O -2.31 -0.06 -0.68; O 0.19 -2.03 1.66; O 1.85 1.61 -1.21; Si 0.85 -0.82 2.50; Ti 0.77 1.85 2.02; O -1.10 1.92 -1.93; Ti 0.43 2.72 -1.04; O -0.25 0.25 3.08; Si -2.54 1.45 -1.26"}, "hops": [{"top_eV": 0.69, "neighbours_at_the_top_Å": "O 2.05, O 2.12, O 2.41", "next_site_eV": 0.11, "neighbours_there_Å": "O 1.96, O 2.04, O 2.05, O 2.16", "guest_moves_Å": 4.6, "film's_largest_move_Å": 0.4}, {"top_eV": 0.66, "neighbours_at_the_top_Å": "O 1.90, O 2.17", "next_site_eV": 0.23, "neighbours_there_Å": "O 2.06, O 2.09, O 2.14, O 2.15", "guest_moves_Å": 3.6, "film's_largest_move_Å": 0.4, "lesser_sites_passed": 1}, {"top_eV": 0.64, "neighbours_at_the_top_Å": "O 1.87, O 1.89, O 2.19", "next_site_eV": 0.55, "neighbours_there_Å": "O 2.11, O 2.12, O 2.13", "guest_moves_Å": 4.7, "film's_largest_move_Å": 0.3, "lesser_sites_passed": 3}], "film's_bonds_changed_at_the_end": "none", "lasting_change_in_the_film_eV": 0.0}}}, "run_times": ["further relaxations at one charge, in r²SCAN at the searches' cutoff, in our DFT code, 2 runs (109 atoms): 1,049 to 1,232 s each on 8 vCPUs (AMD EPYC, Intel Xeon).", "a stretch of the search for hops, in r²SCAN at the searches' cutoff, in our DFT code, 4 runs (109 atoms): 941 to 7,722 s each on 16 vCPUs (AMD EPYC, Intel Xeon).", "bands that could complete a lower chain, in r²SCAN at the searches' cutoff, in our DFT code (109 atoms): 33 s on one H100.", "single points in r²SCAN, with the search for lower states, in our DFT code, 5 runs (108 to 109 atoms): 150 to 452 s each on 8 vCPUs (AMD EPYC, AMD EPYC 9755, Intel Xeon).", "single points in r²SCAN, then r²SCAN+rVV10, then PBEsol, with the search for lower states, in our DFT code, 6 runs (109 atoms): 108 to 369 s each on 8 vCPUs (AMD EPYC, AMD EPYC 9755, Intel Xeon).", "single points in HSE06, then DD-PBE0, with the search for lower states, in our DFT code, 6 runs (109 atoms): 16 to 23 s each on one H100.", "relaxations of the film with the guest taken out, in r²SCAN at the searches' cutoff, in our DFT code, 2 runs (108 atoms): 115 to 138 s each on 4 vCPUs (AMD EPYC 9755).", "single point with r²SCAN, then the RPA, in our DFT code, 3 runs (109 atoms): 47 to 49 s each on one H100."]}